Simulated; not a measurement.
{"formula": "Pa3Rh3Sb4", "space_group": "I-43d", "property": "point defect", "of": {"defect": "Ge on Sb's site"}, "method": {"name": "r²SCAN supercell at one k-point, searched from several starting structures in PBEsol, corrected for its size, and set against HSE06's band edges", "program": "VASP 6.6.1, with our DFT code for the band edges and the permittivity, and pydefect 0.10.1 for the correction", "known_error": "Twenty-four acceptors' levels were 0.26 eV from measured ones on average, and mostly too deep; formation energies were 0.5 eV off for Schottky and Frenkel pairs, nearly all in halides, and a like calculation of neutral oxygen vacancies was 0.8 eV off."}, "notes": ["Charges from +1 to −1 were calculated, in a supercell of 60 atoms whose images lie 9.6 Å apart. There, at one mean-value k-point, away from Γ, VASP relaxed eight defect structures with PBEsol, and then, with r²SCAN, the best at each charge that the defect held. A relaxation stops, often at its first step in the second functional, once it is predicted to gain under 4 meV more in the first or 8 meV in the second, and that gain is counted. One that runs out of steps may have up to 50 meV left. The size correction (after Kumagai and Oba) uses a static permittivity of 54.", "Only the nearest neighbours are listed, so longer bonds may be left out.", "The remaining notes are on the crystal's structure and ground state.", "Few compounds of Pa have been made, so a missing competing phase is likelier than usual."], "caution": "The crystal's structure or ground state is in some doubt; see the notes after the results.", "structure": {"cell": {"a": 9.608}, "sites": [["Pa", "12a", 0.375, 0, 0.25], ["Rh", "12b", 0.875, 0, 0.25], ["Sb", "16c", 0.0854, 0.0854, 0.0854]], "relaxed_in": "r²SCAN", "starting_structure": "a calculated one from the Alexandria database"}, "values": {"host_band_gap_eV": 0.91, "stable_charges": [0, -1], "transition_levels": [{"charges": "0/-1", "above_valence_band_eV": 0.01, "below_conduction_band_eV": 0.9, "kind": "shallow acceptor"}], "formation_energy_with_fermi_level_at_valence_band_top_eV": {"0": 0.65, "-1": 0.66}, "formation_energy_with_fermi_level_in_mid_gap_eV": 0.2, "growth_for_these_energies": {"favours_the_defect": "most", "chemical_potentials_from_elements_at_0_K_eV": {"Ge": -0.13, "Sb": -0.47}, "in_equilibrium_with": ["solid PaGe₃ from the Materials Project", "solid Pa₃Rh₄Ge₇ (structure by analogy)", "solid PaRhGe (structure by analogy)"]}}, "ground_state": {"method": "r²SCAN", "program": "our DFT code", "energy_above_hull_meV_per_atom": 0, "magnetic_order": "none"}, "notes_on_the_results": {"notes": ["Aligned by the mean electrostatic potential, HSE06's valence-band top lies 0.24 eV below r²SCAN's, and its conduction-band bottom 0.20 eV above r²SCAN's, whose gap is 0.47 eV with the supercell's settings. These values leave out spin–orbit coupling, which narrows the ground state's gap by 0.08 eV. Unless it is said below, a deep level stays put while those edges move, so its depth changes by that edge's shift.", "The level (0/−1) is shallow: no deeper state of its hole was found by a search that began in PBEsol, and a hydrogen-like model with a calculated band mass of 1.1 free-electron masses binds it by under 0.01 eV.", "At a charge of −1, it has 3 Rh at 2.61 Å, where Sb had 3 Rh at 2.69 Å.", "Much of the conduction-band bottom lies on Pa, whose 5f levels r²SCAN misplaces, so the defect's levels are less sure than usual. This method can miss carriers that trap themselves on low-spin Co in its oxides, so it may miss one on Rh here, and a shallow level may in truth be deep.", "With the Fermi level less than 0.25 eV below the conduction-band bottom its energy is below zero, so it would form until it had pushed the Fermi level back.", "The remaining notes are on the crystal's structure and ground state.", "The ground state's band edges weren't searched for again with spin–orbit coupling, so its gap with that may be too wide.", "In r²SCAN, a gap as narrow as this crystal's is often half the real one, or less."]}, "run_times": {"this_property": ["Our DFT code, r²SCAN single point (20 atoms, 3×3×3 k-mesh): 23 s on 4 vCPUs (Intel Xeon).", "Our DFT code, HSE06 single point with band energies (20 atoms, 32 k-points, bands at 3 k-points): 2.8 min on 16 vCPUs (AMD EPYC).", "Our DFT code, r²SCAN single point with band energies (20 atoms, 4×4×4 k-mesh, bands at 4 k-points): 54 s on 4 vCPUs (Intel Xeon).", "Our DFT code, r²SCAN DFPT Γ-point phonons, permittivity and Born charges with their ground state (20 atoms, 5×5×5 k-mesh, 8×8×8 k-mesh for the field's response in a reduced basis): 22 min on 32 vCPUs (Intel Xeon).", "pydefect, finite-size charge corrections, 7 runs: 2 s each on 4 vCPUs (AMD EPYC), summing to 14 s.", "Its runs, timed or not, include those on the perfect crystal, and any on an element, but not those behind its hull of competing phases."]}}